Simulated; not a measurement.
{"formula": "Fe2CoP", "space_group": "I-4", "property": "relaxed structure and formation energy", "method": {"name": "r²SCAN", "program": "dft", "known_error": "On magnetic metals in our tests, it missed measured formation enthalpies by 0.08 eV per atom and volumes by 2% on average. Its competing phases and elements may have used any of our builds. Put on one zero, their energies agreed within 0.13 meV per atom in nine of ten, but about one magnetic run in fifty ended in another state."}, "notes": ["A learned potential took the relaxation's first steps, and DFT finished it. No distortion of lower symmetry was looked for, except any that an order of spins or orbitals brings, so the crystal may be unstable against one.", "The hull is built from a list of measured and predicted phases of these elements, in the same method. Most of those were relaxed by a learned potential and then loosely by DFT, which in a few left the potential's cell as it was.", "In our tests the cohesive energies of 22 transition metals missed by 0.4 eV per atom on average, and a compound carries its elements' errors in proportion.", "The states at the Fermi level are averaged over about 0.1 eV.", "A label such as Fe1 counts that element's sites, in the structure's order.", "Our list of phases has no other structure of this formula, so none was compared.", "r²SCAN puts the magnetic metals Cr, Fe and Co too low in energy beside many of their compounds, so one that has been made can seem unstable, most of all where that element is among its competing phases. In our tests, the formation energies of CoSb, Co₂P, Zr₂Co, HfCo₂, FeGe, FeSi and Cr₃Si lay about 0.1 to 0.2 eV per atom above measured ones, but those of Pt's alloys with Cr or Fe (CrPt₃, FePt, FePt₃ and Fe₃Pt) lay about as far below.", "r²SCAN can give a metal moments that are too large, or that the real one lacks, and can choose the wrong order."], "structure": {"cell": {"a": 8.991, "c": 4.425}, "sites": [["Fe", "8g", 0.0409, 0.1342, 0.2386], ["Fe", "8g", 0.0761, 0.6111, 0.0278], ["Co", "8g", 0.1636, 0.7211, 0.4953], ["P", "8g", 0.0551, 0.2114, 0.738]], "relaxed_in": "r²SCAN", "before_relaxation": {"source": "a calculated one from the Alexandria database", "space_group": "I-4", "cell": {"a": 8.961, "c": 4.395}, "sites": [["Fe", "8g", 0.0315, 0.1376, 0.2346], ["Fe", "8g", 0.0791, 0.6093, 0.0241], ["Co", "8g", 0.1695, 0.7194, 0.5016], ["P", "8g", 0.0468, 0.2098, 0.7377]]}}, "values": {"formation_energy_eV_per_atom": -0.271, "energy_above_hull_meV_per_atom": 70, "cohesive_energy_eV_per_atom": 4.63, "band_gap_eV": 0.0, "states_at_fermi_level_per_eV_per_atom": 0.62, "unenhanced_sommerfeld_coefficient_mJ_per_K2_per_mol_of_atoms": 1.47, "density_g_per_cm3": 7.49, "volume_Å3_per_atom": 11.18, "magnetic_order": "ferromagnetic", "kind_of_order_is_decided_in_this_method": true, "net_moment_μB_per_formula_unit": 6.06, "dimensions_of_bonding": 3, "is_polar": false, "nearest_neighbours_Å": {"Co–P": 2.21, "Fe–P": 2.29}, "neighbours": {"Fe1": "4 P at 2.29 to 2.38 Å, 3 Co (1 at 2.46, 1 at 2.52 and 1 at 2.65 Å) and 7 Fe at 2.52 to 2.92 Å", "Fe2": "2 P at 2.30 and 2.36 Å, 5 Fe at 2.42 to 2.87 Å and 5 Co at 2.42 to 2.79 Å", "Co": "3 P (1 at 2.21, 1 at 2.30 and 1 at 2.32 Å), 8 Fe at 2.42 to 2.79 Å and 2 Co at 2.75 Å", "P": "3 Co (1 at 2.21, 1 at 2.30 and 1 at 2.32 Å) and 6 Fe at 2.29 to 2.38 Å"}, "lowest_mixture_of_other_formulas": [{"formula": "FeCoP", "space_group": "Pnma", "share_of_atoms": 0.522, "formation_energy_eV_per_atom": -0.432, "structure_is_from": "the Materials Project"}, {"formula": "Fe3P", "space_group": "I-4", "share_of_atoms": 0.304, "formation_energy_eV_per_atom": -0.264, "structure_is_from": "the Materials Project"}, {"formula": "Fe9Co7", "space_group": "Pm-3m", "share_of_atoms": 0.174, "formation_energy_eV_per_atom": -0.205, "structure_is_from": "the Materials Project"}], "energy_above_that_mixture_meV_per_atom": 70}, "notes_on_the_results": {"notes": ["Through its 4 P, Fe1 shares edges with 5 Fe and 2 Co, and corners with 10 Fe (Fe–P–Fe 70 to 145°) and 8 Co. Through its 2 P, Fe2 shares an edge with 1 Co, and corners with 10 Fe (Fe–P–Fe 70 to 140°) and 4 Co. Through its 3 P, Co shares edges with 3 Fe, and corners with 12 Fe and 6 Co (Co–P–Co 75 to 133°).", "The formation energy is relative to ferromagnetic bcc Fe, ferromagnetic fcc Co (lower in r²SCAN than its usual form) and black P (measured enthalpies usually start from red P or else from white P, which lies higher).", "The relaxed crystal is itself among the listed phases, one built by analogy with a form of Fe₂NiP."]}, "run_times": {"relaxation_and_ground_state": ["The learned potential PET-OMat, first guess at the structure, which DFT may not use (16 atoms): 9 s on 4 vCPUs (AMD EPYC).", "r²SCAN single point, 3 runs: from 13 s (16 atoms, 180 k-points, light settings) to 40 s (32 atoms, 24 k-points, spin-polarised) on 4 vCPUs (AMD EPYC), summing to 69 s.", "r²SCAN single point, 25 runs (spin-polarised): from 13 s to 46 s (both of those: 16 atoms, 160 k-points, light settings) on 16 vCPUs, summing to 8.7 min.", "r²SCAN relaxation, 4 runs (spin-polarised): from 54 s (16 atoms, 320 k-points, 9 steps) to 4.5 min (32 atoms, 108 k-points, 11 steps) on 16 vCPUs, summing to 8.4 min.", "r²SCAN single point with band energies (16 atoms, 648 k-points, bands at 193 k-points, spin-polarised): 1.9 min on 16 vCPUs (Intel Xeon).", "Together these used 5.2 vCPU-hours."]}}